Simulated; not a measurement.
{"formula": "La2MgNiO6", "space_group": "R-3", "property": "point defect", "of": {"defect": "interstitial O"}, "method": {"name": "r²SCAN supercell at one k-point, searched from several starting structures in PBEsol, corrected for its size, and set against HSE06's band edges", "program": "VASP 6.6.1, with our DFT code for the band edges and the permittivity, and pydefect 0.10.1 for the correction"}, "notes": ["Charges from +2 to −2 were calculated, in a supercell of 80 atoms whose images lie 10.8 Å apart. There, at one mean-value k-point, away from Γ, VASP relaxed 15 defect structures with PBEsol, and then, with r²SCAN, the best at each charge that the defect held. A relaxation stops, often at its first step in the second functional, once it is predicted to gain under 4 meV more in the first or 8 meV in the second, and that gain is counted. One that runs out of steps may have up to 50 meV left. The size correction (after Kumagai and Oba) uses a static permittivity of 22 to 27 by axis.", "Each charge's spin was chosen at a k-point that splits degenerate levels, and in PBEsol unless another came close there, so a higher one may be the true one. Only its likeliest places were calculated, so a lower one may have been missed. Only the nearest neighbours are listed, so longer bonds may be left out. The host's Ni may turn high-spin beside a defect, which wasn't sought, so lower states may have been missed.", "The remaining notes are on the crystal's structure and ground state.", "The gap in r²SCAN is typically 20 to 30% too narrow, by our tests."], "caution": "Some of these results are doubtful; see the notes after them.", "values": {"stable_charges": null, "transition_levels": null, "formation_energy_with_fermi_level_at_valence_band_top_eV": null, "formation_energy_with_fermi_level_in_mid_gap_eV": null}, "structure": {"cell": {"a": 5.474, "c": 13.174}, "sites": [["La", "6c", 0, 0, 0.2508], ["Mg", "3a", 0, 0, 0], ["Ni", "3b", 0, 0, 0.5], ["O", "18f", 0.0152, 0.4572, 0.2475]], "relaxed_in": "r²SCAN", "starting_structure": "a calculated one from the Materials Project"}, "ground_state": {"method": "r²SCAN", "program": "our DFT code", "energy_above_hull_meV_per_atom": 0, "magnetic_order": "none"}, "notes_on_the_results": {"notes": ["The band edges are HSE06's, by our DFT code, 2.7 eV apart. Aligned by the mean electrostatic potential, HSE06's valence-band top lies 0.65 eV below r²SCAN's, and its conduction-band bottom 0.47 eV above r²SCAN's, whose gap is 1.55 eV with the supercell's settings. Unless it is said below, a deep level stays put while those edges move, so its depth changes by that edge's shift.", "The defect's levels aren't settled, since at a charge of +1 a run didn't finish or didn't settle.", "The study goes on without counting those runs of the defect, so none of the numbers below is settled. As the Fermi level rises through the gap, the defect's charge goes from +2 to 0. (+2/0) lies 0.11 eV above the valence-band top and 2.57 eV below the conduction-band bottom. It takes more than one electron at once, but there the charge +1 lies 0.05 eV higher, so near that a negative U isn't shown.", "At a charge of 0, it has 1 O at 1.42 Å. At a charge of +2, it has 4 O at 1.84 to 1.99 Å.", "Formation energy, not settled: 3.04 eV with the Fermi level in mid-gap (2.82 eV at the valence-band top and 3.04 eV at the conduction-band bottom), under the conditions of growth that favour the defect most, with a chemical potential, counted from the element at 0 K, of −1.10 eV for O, in equilibrium with O₂ gas at 1000 K and 1 bar. Under the conditions that favour it least, it costs 0.23 eV more.", "At a charge of +2 the defect can capture an electron from the conduction-band bottom, which frees 2.52 eV. Its luminescence isn't settled, since its levels aren't, so these numbers are only for information. The atoms then move, by 7.7 amu^½ Å in mass-weighted distance, and give 2.38 eV to phonons, so the emission peaks at 0.15 eV. Of that relaxation, 0.23 eV is the correction for the cell's size, mostly for the ions' polarisation beyond it. The motion and its forces are only those within the cell. By the forces that set off that motion, the phonons' mean energy is 24 meV, and so the Huang–Rhys factor is 99. That makes the band 0.56 eV wide at half its height in the cold, and 0.85 eV at 300 K. The two states' parabolas cross 0.00 eV up, which is the classical barrier to capture without light. Any error in HSE06's gap passes into these energies. This capture is at the level (+2/+1), 0.15 eV above the valence-band top and 2.52 eV below the conduction-band bottom. That isn't among the levels above, since the state at a charge of +1 misses being stable by 0.05 eV where it comes nearest. In that state, with one unpaired electron and 50% of the atoms' spin on two O, it has 1 O at 1.43 Å.", "At a charge of +1 at least one starting structure didn't settle, or rearranged the whole cell, and is left out. That near the valence-band top, and at so high a charge, (+2/0) may not lie in the gap at all, given the error of the correction for the cell's size. (+2/0) lies inside r²SCAN's own valence band, and is in the gap only if it really stays put while that edge moves to HSE06's."], "on_the_method": {"known_error": "This sort of defect wasn't checked systematically, but donors' levels deeper than 0.1 eV were 0.4 eV from measured ones on average, and anion vacancies' 0.6 eV; formation energies were 0.5 eV off for Schottky and Frenkel pairs, nearly all in halides, and a like calculation of neutral oxygen vacancies was 0.8 eV off."}}, "run_times": {"this_property": ["Our DFT code, r²SCAN single point (10 atoms, 98 k-points): 15 s on 4 vCPUs (Intel Xeon).", "Our DFT code, HSE06 single point with band energies (10 atoms, 98 k-points, bands at 1 k-point): 42 s on 16 vCPUs (Intel Xeon).", "Our DFT code, r²SCAN single point with band energies (10 atoms, 162 k-points, bands at 4 k-points): 8 s on 4 vCPUs (Intel Xeon).", "Our DFT code, r²SCAN DFPT Γ-point phonons, permittivity and Born charges with their ground state (10 atoms, 5×5×5 k-mesh, further k-points of its own for the field's response): 14 s on 16 vCPUs (AMD EPYC).", "pydefect, finite-size charge corrections, 13 runs: 2 to 4 s each on 4 vCPUs, summing to 35 s.", "Its runs, timed or not, include those on the perfect crystal, and any on an element, but not those behind its hull of competing phases."]}}